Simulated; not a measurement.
{"formula": "SrPd4P6", "space_group": "C2/c", "property": "electric field gradients and quadrupole couplings", "method": {"name": "r²SCAN", "program": "dft", "known_error": "In our tests on 74 crystals, 83 quadrupole couplings of various elements lay typically 10% from the measured ones, and within 25% four times in five, though small ones can be far off."}, "notes": ["The gradients are for atoms at rest. Vzz is the tensor's principal value of largest size. A coupling is the size of eQVzz/h, for the isotope's tabulated quadrupole moment Q (Stone, IAEA, INDC(NDS)-0833, 2021). A site's number counts its element's sites in the structure's order."], "caution": "Some of these results are doubtful; see the notes after them.", "values": {"sites": {"Sr": {"Vzz_1e21_V_per_m2": -3.51, "asymmetry": 0.65, "Vzz_axis": "along a", "isotope": "87Sr", "quadrupole_coupling_size_MHz": 25.9, "highest_NQR_line_MHz": 4.17}, "Pd1": {"Vzz_1e21_V_per_m2": null}, "Pd2": {"Vzz_1e21_V_per_m2": null}, "Pd3": {"Vzz_1e21_V_per_m2": null}, "P1": {"Vzz_1e21_V_per_m2": 3.79, "asymmetry": 0.53}, "P2": {"Vzz_1e21_V_per_m2": 3.5, "asymmetry": 0.45}, "P3": {"Vzz_1e21_V_per_m2": 3.46, "asymmetry": 0.19}}}, "structure": {"cell": {"a": 8.32, "b": 8.039, "c": 11.446, "beta": 90.55}, "sites": [["Sr", "4e", 0, 0.1268, 0.25], ["Pd", "4a", 0, 0, 0], ["Pd", "4b", 0, 0.5, 0], ["Pd", "8f", 0.2047, 0.1988, 0.7504], ["P", "8f", 0.1099, 0.475, 0.6954], ["P", "8f", 0.137, 0.2456, 0.9513], ["P", "8f", 0.2497, 0.1345, 0.5517]], "relaxed_in": "r²SCAN", "starting_structure": "a guess, made by putting other elements into another crystal's structure, and relaxing or resizing it with learned potentials"}, "ground_state": {"method": "r²SCAN", "program": "dft", "energy_above_hull_meV_per_atom": 18, "magnetic_order": "none"}, "notes_on_the_results": {"notes": ["In 10²¹ V/m², Vzz comes out as +17.1 (asymmetry 0.38) at Pd1, −3.81 (asymmetry 0.50) at Pd2 and +14.7 (asymmetry 0.24) at Pd3. That isn't given as a value, since it's what is left of large parts that cancel, on which our codes have disagreed.", "The remaining notes are on the crystal's structure and ground state.", "In r²SCAN, a gap as narrow as this crystal's is often half the real one, or less."]}, "run_times": {"this_property": ["r²SCAN single point with electric field gradients (22 atoms, 100 k-points): 21 s on 16 vCPUs (Intel Xeon)."]}}